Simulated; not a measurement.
{"film": "amorphous In–Zn oxide (In:Zn = 1:3)", "defect": "an oxygen vacancy", "series": "Oxygen vacancies in amorphous In–Zn oxide (In:Zn = 1:3), from site to site", "method": "Plane-wave PAW DFT in our DFT code, at the one k-point (¼, ¼, ¼) and at the film's own fixed lattice. r²SCAN found the structures, with the middle of a smooth cutoff at 330 eV in the searches and then at 540 eV. HSE06, DD-PBE0 and HISS are single points at those structures, at 510 eV. DD-PBE0 has 1/ε∞ = 0.252 of exact exchange, by the film's calculated ε∞, and HISS is a double range-separated hybrid. An even number of electrons was relaxed without spin, and then tested for a lower magnetic state in r²SCAN, but in the hybrids only at saddles with a narrow gap. \"HSE06, relaxed\" is no single point, but has each structure converged again in HSE06. At each charge DFT relaxed starting structures about the site, and for a full shell that stayed there a learned potential proposed more. The lowest form at the site was taken, which needn't be the lowest in the cell. Where hops were searched, it then settled, step by step, into any lower minimum that it reaches with its electrons kept, either over less than 0.2 eV or, if that minimum is no hop away, by a way no higher than its lowest hop. Values are for the settled form unless they say otherwise. A vacancy lies at that O site of the perfect film which is left over when all O are matched to those by the least movement, so it can move while trapped electrons stay on some of the same metals. An ionised one often settles at another site, and its main level then includes that move. Annealing, which wasn't done, would let an ionised one find lower sites and the glass close up further about it, and so raise its levels. A formation energy has the Fermi level at the conduction edge, counts O from ½O₂ and H from ½H₂ at rest, and has Kumagai and Oba's correction for a charge's images. A level (q/q′) is the Fermi level at which those charges tie. Levels are counted from the same method's conduction edge in the perfect cell, with its atoms at rest, so a negative one is in the gap and a positive one in the band. That edge is at Γ, from a 2×2×2 mesh. Electrons that spread over more than a quarter of the atoms are the band's, and give no value. Atoms' shares and charges, lengths and harmonic wavenumbers are r²SCAN's. A free energy adds the ideal gas and three modes for each atom that comes or goes, and no other change in the film's vibrations or edges. To see whether the glass itself had relaxed, each full shell's form was undone, with any missing O put back in the best of up to 25 holes. A form one hop away wasn't, and may include such a gain. It's the end of one of the lowest few hops, and others may end lower. In, Ga and Zn count as bonded to O within 2.65, 2.35 and 2.5 Å, and to H within 2.45, 2.2 and 2.25. A bond to O is broken or made if it passes that by 0.15 Å on both sides. Coordinates are in Å from the O, the vacant site, the H or the middle of two H.", "film's_making": "The film is modelled by 7 cubic, periodic and stoichiometric cells of 153 atoms, with no surface and no hydrogen of their own. A learned potential cooled each from a melt, at 30 K/ps from 1,900 to 700 K, at no pressure. Most compositions were cooled more slowly, but those like this one then tend to crystallise. 3 more of this film's cells were dropped for beginning to crystallise. r²SCAN relaxed the cells to zero pressure, though a cube keeps a shear stress of about 1 GPa, and aged them: it put a vacancy (neutral, and +2) or a proton at each O, or a hydride beside each metal atom, relaxed, undid that and relaxed again, and kept any form that was over 0.04 eV lower with no O–O or metal–metal bond. A wider search can still find lower ones. A sputtered or ALD film isn't made so, and its structure may differ.", "known_errors": "At 34 sites r²SCAN's search was repeated with twice the effort and another seed. Of their 60 forms, 49 kept their energy within 0.05 eV. Seven came out lower, by up to 0.4 eV (about 30% of r²SCAN's gap), and four higher, by up to 0.75. Forms in five compositions were relaxed again in cells eight times as large, in r²SCAN at the lower cutoff and with no new search. Some bare vacancies then gave their electrons to the band, and fell by 0.4 to 1.5 eV (30% of r²SCAN's gap or more), so the small cell can hold forms that a film wouldn't. They were all three neutral ones whose filled level lay within 0.3 eV of the conduction edge, three of 13 from there to 0.7, and seven of nine at +1 within 0.6, but none of 13 deeper forms. With electrons kept at the defect, 39 levels moved by 0.05 eV (root mean square; 4% of that gap), and 81 formation energies by 0.06, but 20 others, in which more than five atoms move over 0.5 Å, by 0.18 (15%). At the same structures, 16 r²SCAN levels differed in VASP by 0.04 eV, and 40 formation energies by 0.07 (root mean squares; 3 and 5% of the gap). From each method's conduction edge, 29 levels lay on average 0.57 eV higher in r²SCAN than in the RPA with G₀W₀'s edge, and 0.40 higher in HSE06 (19 and 14% of G₀W₀'s gap). DD-PBE0's and HISS's differed from the RPA's by 2 and 5% of it (root mean squares), though their gaps are 17% wider. Where the ionised vacancy barely stays at its site, how far it settles depends on the search. ", "lab_check": "We found no measured thermodynamic level or formation energy of this defect in an amorphous film, so those and their trends with composition are unchecked. In crystalline ZnO, each method makes the vacancy deep, with no stable +1 charge, as is observed. Its filled level's depth there was 32% (1.0 eV) less than its absorption peak's energy in HSE06, which misses our bar of 0.8 eV, and 9 to 11% less in DD-PBE0 and HISS. With no bar set, 53 neutral vacancies' filled levels in amorphous InGaZnO₄ were compared with the mean optical depths of states in two sorts of transistor, which were put down to vacancies only by comparison with DFT. On average HSE06's were 17 and 31% too shallow, DD-PBE0's 36 and 13% too deep, and HISS's within 15%. HSE06's gap of amorphous InGaZnO₄ is 21% under measured ones, and DD-PBE0's and HISS's are 8 to 9% over.", "cell": {"atoms": "In18 Zn54 O81", "side_Å": 12.4, "film's_density_g/cm³": 6.03}, "site": "cell 5, site 112 (InZn3), an O that was chosen at random, apart from its cell's others, but its defect then led to a lower form of the cell, in which it needn't be a typical one", "that_O_in_the_perfect_film": {"its_metals_(and_how_many_O_each_has)": "Zn at 1.98 Å (5 O), Zn at 2.01 Å (4 O), Zn at 2.12 Å (5 O), In at 2.16 Å (6 O)", "Bader_charge_e": -1.28, "electron's_potential_energy_over_the_mean_at_O_eV": 0.3, "atoms_within_3.5_Å_xyz": "O 0.00 0.00 0.00; Zn 0.95 -1.74 0.08; Zn -0.58 -0.38 -1.89; Zn 0.68 1.85 0.79; In -1.43 -0.38 1.58; O -0.41 -2.27 -1.63; O 0.04 -1.99 2.03; O -0.47 1.34 2.55; O -0.53 2.89 -0.53; O 2.57 1.34 0.97; O -1.92 0.97 -2.32; O -2.75 1.20 1.08; O 3.02 -1.23 -0.33; Zn 3.11 0.69 -0.90; In -2.49 2.19 -0.75; O 2.03 2.18 -1.80"}, "cell's_gap_eV": {"r²SCAN": 1.01, "HSE06": 2.16, "DD-PBE0": 2.86, "HISS": 3.03, "HSE06, relaxed": 2.2}, "calculated_static_permittivity_in_the_correction": 13.3, "charges": [{"charge": "+2", "starting_structures": "27, of which 3 went to another place or bonding", "has_settled_at_another_O_site": {"its_metals_(and_how_many_O_each_has)": "Zn at 1.91 Å (4 O), Zn at 1.93 Å (4 O), Zn at 1.98 Å (5 O), Zn at 2.04 Å (4 O)", "Bader_charge_e": -1.26, "electron's_potential_energy_over_the_mean_at_O_eV": -0.05}, "from_the_chosen_site_Å": 3.9, "film's_change": {"furthest_move": "O by 2.69 Å", "move_over_0.5_Å": "6 O and 3 Zn", "bonds_broken": "1 In–O and 9 Zn–O", "bonds_made": "1 In–O and 10 Zn–O"}, "atoms_within_3.5_Å_xyz": "Zn 1.55 0.23 1.16; Zn -0.63 1.92 0.38; O 1.25 1.77 0.06; O 0.96 -1.60 1.13; O -1.71 1.20 -1.20; Zn -0.42 0.45 -2.37; Zn 1.11 -2.61 -0.65; Zn -0.65 -2.51 1.39; O -1.35 1.58 2.24; O 2.47 -1.45 -1.42; Zn 2.21 1.83 -1.67; O -1.10 -3.15 -0.46; O 1.32 0.72 -3.02; O -1.19 -1.23 -2.93", "formation_energy_eV": {"r²SCAN": 1.72, "HSE06": 1.94, "DD-PBE0": 2.57, "HISS": 2.89, "HSE06, relaxed": 1.97}, "of_which_the_images'_correction_in_r²SCAN_eV": 0.36, "formation_energy_at_the_chosen_site,_before_it_settles_eV": {"r²SCAN": 2.5, "HSE06": 2.8, "DD-PBE0": 3.43, "HISS": 3.75, "HSE06, relaxed": 2.84}}, {"charge": "+1", "starting_structures": "1, of which 1 gave electrons to the conduction band"}, {"charge": "0", "starting_structures": "58, of which 49 gave electrons to the conduction band and 9 went to another place or bonding"}], "level_(+2/0)_from_the_conduction_edge_eV": "None was found: in r²SCAN no starting structure in the lower cell held further electrons at the defect while that stayed at its site, so there it's a shallow donor.", "notes": ["Adding this defect and undoing it lowered the cell by 0.25 eV in r²SCAN, so the search began again from the lower cell, in which the chosen O may have moved, and all values are counted from that."], "note_on_the_runs": "A run of rough relaxations has up to four, with the time of all and the steps of the longest.", "run_times": ["rough r²SCAN relaxations of a search, in our DFT code, 47 runs (152 to 153 atoms): 38 to 1,024 s each on 8 vCPUs (AMD EPYC, Intel Xeon).", "relaxations with a learned potential, and not DFT, 3 runs (152 atoms): 4 to 6 s each on one shared H100.", "r²SCAN relaxation and single point, in our DFT code, 5 runs (152 to 153 atoms): 150 to 266 s each on 8 vCPUs (AMD EPYC, Intel Xeon).", "rough r²SCAN relaxations of a search, in our DFT code, 26 runs (152 to 153 atoms): 149 to 1,452 s each on 4 vCPUs (AMD EPYC, Intel Xeon).", "single points in HSE06, DD-PBE0, HISS, with the search for lower states, in our DFT code, 3 runs (152 to 153 atoms): 36 to 52 s each on one H100.", "HSE06 relaxation and single point, in our DFT code, 3 runs (152 to 153 atoms): 21 to 25 s each on one H100.", "the molecule O₂ in each method, in our DFT code (2 atoms): 72 s on one H200.", "r²SCAN force constants by finite differences, in our DFT code (153 atoms): 174 s on 8 vCPUs (AMD EPYC).", "single points in r²SCAN, HSE06, DD-PBE0, HISS, with the search for lower states, in our DFT code (153 atoms): 98 s on one H100.", "single points in HSE06, with the search for lower states, in our DFT code (153 atoms): 33 s on one H100."]}